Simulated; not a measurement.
{"formula": "RuAsP", "space_group": "Pmn2_1", "property": "point defect", "of": {"defect": "C on P's site"}, "method": {"name": "r²SCAN supercell at one k-point, searched from several starting structures in PBEsol, corrected for its size, and set against HSE06's band edges", "program": "VASP 6.6.1, with our DFT code for the band edges and the permittivity, and pydefect 0.10.1 for the correction", "known_error": "Twenty-four acceptors' levels were 0.26 eV from measured ones on average, and mostly too deep; formation energies were 0.5 eV off for Schottky and Frenkel pairs, nearly all in halides, and a like calculation of neutral oxygen vacancies was 0.8 eV off."}, "notes": ["Charges from +1 to −1 were calculated, in a supercell of 48 atoms whose images lie 10.0 Å apart. There, at one mean-value k-point, away from Γ, VASP relaxed nine defect structures with PBEsol, and then, with r²SCAN, the best at each charge that the defect held. A relaxation stops, often at its first step in the second functional, once it is predicted to gain under 4 meV more in the first or 8 meV in the second, and that gain is counted. One that runs out of steps may have up to 50 meV left. The size correction (after Kumagai and Oba) uses a static permittivity of 28 to 34 by axis.", "Only the nearest neighbours are listed, so longer bonds may be left out."], "caution": "Some of these results are doubtful; see the notes after them.", "structure": {"cell": {"a": 2.946, "b": 6.063, "c": 5.273}, "sites": [["Ru", "2a", 0, 0.236, 0], ["As", "2a", 0, 0.6229, 0.1542], ["P", "2a", 0, 0.8838, 0.8204]], "relaxed_in": "r²SCAN", "starting_structure": "a calculated one from the Open Quantum Materials Database"}, "values": {"host_band_gap_eV": 1.0, "stable_charges": [1, -1], "further_charges_may_be_stable": true, "transition_levels": [{"charges": "+1/-1", "above_valence_band_eV": 0.66, "below_conduction_band_eV": 0.34}], "formation_energy_with_fermi_level_at_valence_band_top_eV": {"+1": 2.6, "-1": 3.91}, "formation_energy_with_fermi_level_in_mid_gap_eV": 3.09, "growth_for_these_energies": {"favours_the_defect": "most", "chemical_potentials_from_elements_at_0_K_eV": {"C": 0.0, "P": -0.81}, "in_equilibrium_with": ["the phases into which the crystal would decompose, in its place", "elemental C", "solid RuP₂ from the Materials Project", "solid RuP from the Materials Project"]}}, "ground_state": {"method": "r²SCAN", "program": "our DFT code", "energy_above_hull_meV_per_atom": 6, "magnetic_order": "none"}, "notes_on_the_results": {"notes": ["Aligned by the mean electrostatic potential, HSE06's valence-band top lies 0.41 eV below r²SCAN's, and its conduction-band bottom 0.10 eV above r²SCAN's, whose gap is 0.49 eV with the supercell's settings. Unless it is said below, a deep level stays put while those edges move, so its depth changes by that edge's shift.", "The level (+1/−1) is where those two charges cross, but the charge 0 may be stable between them, since not every starting structure settled in the search for a distortion that traps its electron. The charge of −1 may not be stable at all, since the state at a charge of 0 may lie lower.", "At a charge of −1, it has 1 As at 2.07 Å and 3 Ru at 2.25 Å, where P had 3 Ru at 2.35 Å and 1 As at 2.37 Å. At a charge of +1, it has 2 Ru at 1.99 Å and 1 As at 1.99 Å, where P had 3 Ru at 2.35 Å and 1 As at 2.37 Å (of which 1 Ru is now 3.18 Å away), and lies 0.8 Å off the site.", "These energies put the crystal 6 meV per atom above its competing phases of other formulas, which is within the functional's error, so it is taken as level with them, which narrows the chemical potentials' range or fixes them.", "Not every starting structure settled in the search for a distortion that traps an electron at a charge of +1, so a lower state at a charge of 0 may have been missed.", "These further numbers aren't settled. A state at a charge of 0 isn't counted, since a carrier might trap itself more deeply. If it is counted, then by r²SCAN's own states, at +1, 0 and −1, the metastable (+1/0) lies 0.24 eV below the conduction-band bottom.", "The remaining notes are on the crystal's structure and ground state.", "In r²SCAN, a gap as narrow as this crystal's is often half the real one, or less."]}, "run_times": {"this_property": ["Our DFT code, r²SCAN single point (6 atoms, 108 k-points): 7 s on 4 vCPUs (Intel Xeon).", "Our DFT code, HSE06 single point with band energies (6 atoms, 225 k-points, bands at 7 k-points): 1.9 min on 16 vCPUs (Intel Xeon).", "Our DFT code, r²SCAN single point with band energies (6 atoms, 250 k-points, bands at 4 k-points): 13 s on 4 vCPUs (Intel Xeon).", "Our DFT code, r²SCAN DFPT Γ-point phonons, permittivity and Born charges with their ground state (6 atoms, 240 k-points, further k-points of its own for the field's response): 24 s on 16 vCPUs (AMD EPYC).", "pydefect, finite-size charge corrections, 8 runs: 2 to 3 s each on 4 vCPUs (AMD EPYC), summing to 21 s.", "Its runs, timed or not, include those on the perfect crystal, and any on an element, but not those behind its hull of competing phases."]}}